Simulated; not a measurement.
{"formula": "Zr6VSb2", "space_group": "P-62m", "property": "Bader charges", "method": {"name": "r²SCAN, with Bader's analysis of the density", "program": "our DFT code", "known_error": "In our tests on over 100 crystals, our DFT code's and VASP's mean charges of an element differed by 0.01 e in the median, and by about 0.3 e at most, in perchlorates, where our DFT code's match a calculation with all the electrons."}, "notes": ["Sites are numbered by element in the order of the structure's list, and are given only where an element's atoms differ by 0.05 e or more.", "A Bader charge is not an oxidation state: in a salt it's usually smaller, and in an alloy it also counts how the atoms share the space.", "Our own script averages the atoms' charges, and gives any maximum of the density on a bond between two like atoms of a non-metal or metalloid to those atoms.", "Electrons between the atoms, as in an electride, count as an atom's unless the density has a maximum there.", "The values leave out spin–orbit coupling.", "The remaining notes are on the crystal's structure and ground state.", "r²SCAN can give a metal moments that are too large, or that the real one lacks, and can choose the wrong order."], "caution": "The crystal's structure or ground state is in some doubt; see the notes after the results.", "structure": {"cell": {"a": 7.779, "c": 3.777}, "sites": [["Zr", "3f", 0.4016, 0, 0], ["Zr", "3g", 0.7561, 0, 0.5], ["V", "1a", 0, 0, 0], ["Sb", "2d", "1/3", "2/3", 0.5]], "relaxed_in": "r²SCAN", "starting_structure": "a calculated one from the Alexandria database"}, "values": {"mean_charges_e": {"Zr": 0.88, "V": -1.63, "Sb": -1.84}, "charges_of_unlike_sites_e": {"Zr1": 1.02, "Zr2": 0.75}, "mean_basin_volumes_Å3": {"Zr": 18.6, "V": 23.2, "Sb": 31.4}}, "ground_state": {"method": "r²SCAN", "program": "our DFT code", "energy_above_hull_meV_per_atom": 18, "magnetic_order": "antiferromagnetic"}, "notes_on_the_results": {"notes": ["The remaining notes are on the crystal's structure and ground state.", "In its magnetic order, a distortion strains the crystal by up to 0.5% and shifts atoms by up to 0.05 Å, which is averaged out in the structure that is given."]}, "run_times": {"this_property": ["Our DFT code, r²SCAN single point with Bader charges (18 atoms, 512 k-points, spin-polarised): 3.0 min on 16 vCPUs (AMD EPYC)."]}}